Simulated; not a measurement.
{"material": "Ta₂Ni on BAs(001)", "family": "metallic compounds on III–V and II–VI semiconductors", "design": {"semiconductor": "BAs", "face": "(001)", "contact": "Ta2Ni"}, "name": "Ta₂Ni on BAs(001)", "semiconductor": "BAs", "semiconductor_face": "(001)", "contact": "Ta2Ni", "contact_structure": "relaxed from COD 1524530", "contact_space_group": "I4/mcm", "spin": "none, so any magnetic order is left out", "terminating_element": null, "segregated_element": null, "method": "Periodic cells of alternating semiconductor and contact, each with two interfaces and its own orientation of the contact, which takes the strain. The learned potential PET-MAD chose each cell's endings and arrangement. Our DFT code then relaxed all but the semiconductor's middle in r²SCAN (PAW, 480 eV). A barrier joins r²SCAN's Fermi level to the bulk's HSE06 band edges through the electrostatic potential in that middle, with spin–orbit coupling in the valence edge. It and the interface energy are means of the cell's two interfaces. The interface energy is against the bulk semiconductor and the strained contact, whose strain energy is the learned potential's, at the chemical potentials given, and against the pure element for any added atoms. A relaxation has settled once its forces are under 0.12 eV/Å and the next step promises under 0.03 eV, or once they are under 0.35 eV/Å and two steps have gained under 0.03 eV.", "check_against_measurements": {"summary": "This method failed its comparison with measurements on such contacts. Against 47 published barriers of cleanly laid contacts on III–V crystals, nearly all pure metals and two on an antimony-covered face, it was 0.30 eV off (root mean square), and 0.19 eV too low on average. The difference between two contacts on one crystal was 0.22 eV off, which is worse than the 0.17 eV of predicting none, though the difference between two semiconductors under one metal did beat that. These compounds, the ordered alloys and interface energies are unchecked. So these values are this method's, and aren't known to be a real contact's.", "properties": {}}, "notes": ["with one cell, the barrier is that of the arrangement found, and another search could give a different one", "arsenic's chemical potential is against its layers as r²SCAN relaxed them, which lie much further apart than in grey arsenic", "every interface is clean and at 0 K; the search lets the outer 3 to 4 Å of each crystal mix, which for a reactive metal can take up most or all of the contact, as that may be only 11 Å thick", "the search is short and can miss the lowest arrangement, and the barriers have no image lowering or band bending", "the k-mesh is shifted to leave out the zone's centre, so states at a band's very edge aren't sampled; a negative barrier means that the Fermi level lies in the band, and its size is rough", "VASP supplied the band edges' small steps from the k-mesh to the true extrema, and the spin–orbit shift"], "electron_barrier_eV": 1.22, "hole_barrier_eV": 0.54, "hse06_band_gap_eV": 1.76, "interface_energy_J_per_m2": 1.26, "values_are": "means over the cells", "cells_without_a_result": 0, "barrier_standard_error_eV": 0.14, "barrier_standard_error_is": "from the 0.14 eV by which such a contact's cells usually scatter", "chemical_potentials_against_the_elements_eV": {"B": -0.1, "As": -0.1, "Ta": -0.19, "Ni": -0.38}, "cells": [{"contact_face": "(101)", "contact_strains_percent": [1.3, -7.0], "area_angstrom2": 68.7, "formula": "As48B51Ni26Ta48", "electron_barrier_eV": 1.22, "hole_barrier_eV": 0.54, "interface_energy_J_per_m2": 1.26, "rough_electron_barriers_at_the_semiconductors_upper_and_lower_faces_from_the_field_in_its_middle_eV": [1.13, 1.32], "k_mesh": [4, 4, 1], "largest_force_eV_per_angstrom": 0.086, "relaxation_settled": true, "thickest_mixed_layer_angstrom": 1.2, "contact_atoms": 74, "contact_atoms_over_3.6_angstrom_from_the_semiconductors": 44, "structure_from_the_learned_potential": {"lattice_angstrom": [[3.384, 6.769, 0.0], [-6.769, 6.769, 0.0], [3.64, 0.737, 35.769]], "species": ["Ta", "Ta", "Ta", "Ni", "Ni", "Ni", "Ta", "Ta", "Ta", "Ta", "Ta", "Ta", "Ni", "Ni", "Ni", "Ta", "Ta", "Ta", "B", "B", "Ni", "Ni", "B", "B", "As", "As", "As", "As", "As", "As", "B", "B", "B", "B", "B", "B", "As", "As", "As", "As", "As", "As", "B", "B", "B", "B", "B", "B", "As", "As", "As", "As", "As", "As", "B", "B", "B", "B", "B", "B", "As", "As", "As", "As", "As", "As", "B", "B", "B", "B", "B", "B", "As", "As", "As", "As", "As", "As", "B", "B", "B", "B", "B", "B", "As", "As", "As", "As", "As", "As", "B", "B", "B", "B", "B", "B", "As", "As", "As", "As", "As", "As", "B", "B", "B", "B", "B", "B", "As", "As", "As", "As", "As", "As", "B", "B", "B", "B", "B", "Ta", "Ta", "Ni", "Ni", "Ta", "Ni", "Ta", "Ta", "Ta", "Ta", "Ta", "Ta", "Ni", "Ni", "Ni", "Ta", "Ta", "Ta", "Ta", "Ta", "Ta", "Ni", "Ni", "Ni", "Ta", "Ta", "Ta", "Ta", "Ta", "Ta", "Ni", "Ni", "Ni", "Ta", "Ta", "Ta", "Ta", "Ta", "Ta", "Ni", "Ni", "Ni", "Ta", "Ta", "Ta", "Ta", "Ta", "Ta", "Ni", "Ni", "Ni", "Ta", "Ta", "Ta"], "cartesian_positions_angstrom": [[-5.09, 6.926, -14.09], [-0.591, 9.173, -14.016], [0.517, 4.65, -13.996], [-3.639, 11.961, -13.762], [-2.565, 7.481, -13.722], [-1.382, 2.976, -13.728], [1.812, 7.281, -13.596], [-2.744, 5.026, -13.413], [-3.909, 9.544, -13.353], [-0.616, 6.744, -12.305], [-1.766, 11.179, -12.111], [0.407, 2.197, -12.005], [-6.386, 6.526, -11.905], [-1.922, 8.771, -11.754], [-0.921, 4.345, -11.628], [1.722, 4.965, -11.429], [-3.823, 7.111, -11.402], [0.648, 9.374, -11.37], [1.98, 7.384, -11.344], [-2.994, 4.923, -11.098], [-3.847, 9.781, -10.623], [0.528, 6.887, -10.149], [0.243, 3.399, -10.105], [3.054, 6.789, -10.076], [-3.337, 5.358, -9.104], [-3.471, 11.72, -9.056], [-3.401, 8.239, -8.946], [-0.032, 8.676, -8.928], [0.012, 1.69, -8.923], [0.07, 5.061, -8.924], [-1.701, 11.841, -7.914], [-1.684, 5.128, -7.819], [-1.704, 8.461, -7.774], [-1.713, 1.741, -7.746], [-5.077, 8.413, -7.73], [1.721, 5.044, -7.682], [-1.713, 10.172, -6.627], [-5.097, 6.723, -6.589], [-1.705, 3.429, -6.585], [-1.66, 6.783, -6.58], [1.709, 6.78, -6.568], [-5.07, 10.122, -6.542], [-6.77, 6.758, -5.368], [-0.007, 3.396, -5.376], [0.015, 6.772, -5.374], [-3.402, 3.4, -5.402], [-3.38, 6.752, -5.4], [-3.378, 10.16, -5.376], [-0.001, 1.694, -4.188], [0.004, 5.082, -4.182], [-0.001, 8.473, -4.196], [-3.386, 5.076, -4.19], [-3.379, 8.455, -4.197], [-3.387, 11.843, -4.178], [-5.077, 5.077, -2.992], [-5.077, 8.461, -2.992], [1.692, 5.077, -2.992], [-1.692, 1.692, -2.992], [-1.692, 5.077, -2.992], [-1.692, 8.461, -2.992], [-5.077, 6.769, -1.795], [-5.077, 10.154, -1.795], [1.692, 6.769, -1.795], [-1.692, 3.384, -1.795], [-1.692, 6.769, -1.795], [-1.692, 10.154, -1.795], [-3.384, 3.384, -0.598], [-3.384, 6.769, -0.598], [-3.384, 10.154, -0.598], [-6.769, 6.769, -0.598], [0.0, 3.384, -0.598], [0.0, 6.769, -0.598], [-3.384, 5.077, 0.598], [-3.384, 8.461, 0.598], [-3.384, 11.846, 0.598], [0.0, 1.692, 0.598], [0.0, 5.077, 0.598], [0.0, 8.461, 0.598], [-1.692, 1.692, 1.795], [-1.692, 5.077, 1.795], [-1.692, 8.461, 1.795], [-5.077, 5.077, 1.795], [-5.077, 8.461, 1.795], [1.692, 5.077, 1.795], [-1.692, 3.384, 2.992], [-1.692, 6.769, 2.992], [-1.692, 10.154, 2.992], [-5.077, 6.769, 2.992], [-5.077, 10.154, 2.992], [1.692, 6.769, 2.992], [-6.771, 6.775, 4.23], [0.0, 3.371, 4.188], [0.006, 6.74, 4.187], [-3.384, 3.375, 4.164], [-3.389, 6.796, 4.171], [-3.387, 10.164, 4.181], [-0.004, 1.727, 5.445], [0.012, 5.034, 5.398], [0.016, 8.441, 5.352], [-3.407, 5.087, 5.308], [-3.402, 8.497, 5.386], [-3.377, 11.823, 5.416], [-1.746, 5.036, 6.488], [-1.672, 8.488, 6.514], [1.704, 5.027, 6.614], [-5.035, 5.077, 6.585], [-5.074, 8.516, 6.631], [-1.711, 1.697, 6.649], [-1.73, 6.747, 7.572], [-5.095, 6.786, 7.766], [-2.142, 3.435, 7.785], [1.655, 6.72, 7.823], [-1.417, 10.115, 7.797], [-4.963, 10.177, 7.943], [-0.103, 6.558, 8.777], [-3.388, 6.91, 8.79], [2.695, 6.353, 9.642], [-1.807, 4.052, 9.737], [-3.146, 8.32, 9.827], [-3.005, 10.985, 9.836], [-0.697, 2.057, 9.973], [-3.686, 4.907, 10.187], [-4.87, 9.385, 10.224], [-1.774, 6.525, 10.225], [0.816, 7.187, 10.38], [0.532, 4.694, 10.474], [-5.092, 6.909, 10.471], [-0.585, 9.233, 10.594], [2.688, 6.365, 11.946], [-1.829, 4.109, 11.993], [-2.989, 8.644, 12.022], [-4.322, 10.714, 12.213], [1.347, 8.467, 12.281], [-3.197, 6.175, 12.337], [-1.72, 11.276, 12.445], [0.551, 2.248, 12.512], [-0.535, 6.76, 12.673], [-5.086, 6.963, 13.87], [-0.573, 9.25, 13.864], [0.58, 4.685, 13.889], [-1.358, 2.994, 14.218], [-3.603, 12.012, 14.188], [-2.494, 7.51, 14.247], [1.834, 7.324, 14.576], [-3.83, 9.592, 14.586], [-2.692, 5.07, 14.615], [0.526, 2.223, 15.807], [-1.728, 11.249, 15.808], [-0.589, 6.737, 15.817], [-0.785, 4.293, 16.186], [-6.43, 6.55, 16.17], [-1.916, 8.814, 16.177], [-2.726, 2.593, 16.499], [1.797, 4.851, 16.496], [-3.853, 7.106, 16.503], [-3.835, 9.565, 17.783], [-2.708, 5.048, 17.803], [1.8, 7.309, 17.793], [-0.127, 5.6, 18.118], [-5.782, 7.863, 18.103], [-1.262, 10.123, 18.116], [-0.341, 3.164, 18.488], [-2.582, 12.19, 18.484], [-1.436, 7.68, 18.475], [1.768, 4.831, 19.713], [-3.856, 7.071, 19.655], [0.624, 9.35, 19.729], [0.446, 6.902, 20.078], [-5.206, 9.178, 20.036], [-4.082, 4.642, 20.099], [-1.48, 5.188, 20.42], [-0.371, 0.682, 20.407], [-2.613, 9.714, 20.411]]}, "structure_relaxed_in_r2scan": {"lattice_angstrom": [[3.384, 6.769, 0.0], [-6.769, 6.769, 0.0], [3.636, 0.618, 35.878]], "species": ["Ta", "Ta", "Ta", "Ni", "Ni", "Ni", "Ta", "Ta", "Ta", "Ta", "Ta", "Ta", "Ni", "Ni", "Ni", "Ta", "Ta", "Ta", "B", "B", "Ni", "Ni", "B", "B", "As", "As", "As", "As", "As", "As", "B", "B", "B", "B", "B", "B", "As", "As", "As", "As", "As", "As", "B", "B", "B", "B", "B", "B", "As", "As", "As", "As", "As", "As", "B", "B", "B", "B", "B", "B", "As", "As", "As", "As", "As", "As", "B", "B", "B", "B", "B", "B", "As", "As", "As", "As", "As", "As", "B", "B", "B", "B", "B", "B", "As", "As", "As", "As", "As", "As", "B", "B", "B", "B", "B", "B", "As", "As", "As", "As", "As", "As", "B", "B", "B", "B", "B", "B", "As", "As", "As", "As", "As", "As", "B", "B", "B", "B", "B", "Ta", "Ta", "Ni", "Ni", "Ta", "Ni", "Ta", "Ta", "Ta", "Ta", "Ta", "Ta", "Ni", "Ni", "Ni", "Ta", "Ta", "Ta", "Ta", "Ta", "Ta", "Ni", "Ni", "Ni", "Ta", "Ta", "Ta", "Ta", "Ta", "Ta", "Ni", "Ni", "Ni", "Ta", "Ta", "Ta", "Ta", "Ta", "Ta", "Ni", "Ni", "Ni", "Ta", "Ta", "Ta", "Ta", "Ta", "Ta", "Ni", "Ni", "Ni", "Ta", "Ta", "Ta"], "cartesian_positions_angstrom": [[-5.044, 6.984, -14.079], [-0.561, 9.202, -13.967], [0.554, 4.697, -13.994], [-3.589, 12.009, -13.786], [-2.506, 7.5, -13.738], [-1.336, 3.007, -13.77], [1.87, 7.335, -13.594], [-2.721, 5.046, -13.423], [-3.86, 9.57, -13.355], [-0.585, 6.742, -12.246], [-1.761, 11.168, -12.09], [0.457, 2.262, -12.035], [-6.291, 6.573, -11.895], [-1.899, 8.753, -11.736], [-0.913, 4.37, -11.672], [1.826, 5.018, -11.452], [-3.817, 7.124, -11.358], [0.682, 9.404, -11.312], [2.042, 7.434, -11.37], [-2.96, 4.96, -11.123], [-3.772, 9.83, -10.644], [0.618, 6.908, -10.143], [0.157, 3.425, -10.12], [3.058, 6.814, -10.085], [-3.341, 5.166, -9.121], [-3.486, 11.74, -9.046], [-3.42, 8.302, -8.963], [-0.035, 8.638, -8.89], [0.006, 1.711, -8.918], [0.048, 5.078, -8.93], [-1.718, 11.824, -7.918], [-1.691, 5.095, -7.819], [-1.731, 8.459, -7.777], [-1.707, 1.731, -7.727], [-5.08, 8.427, -7.74], [1.704, 5.037, -7.694], [-1.722, 10.166, -6.615], [-5.089, 6.722, -6.604], [-1.701, 3.419, -6.567], [-1.682, 6.769, -6.588], [1.703, 6.767, -6.56], [-5.077, 10.126, -6.537], [-6.766, 6.751, -5.374], [-0.006, 3.39, -5.363], [0.003, 6.766, -5.378], [-3.405, 3.396, -5.399], [-3.386, 6.748, -5.403], [-3.385, 10.156, -5.37], [-0.001, 1.686, -4.186], [0.003, 5.079, -4.178], [-0.006, 8.466, -4.195], [-3.389, 5.074, -4.189], [-3.38, 8.451, -4.195], [-3.387, 11.84, -4.176], [-5.077, 5.077, -2.992], [-5.077, 8.461, -2.992], [1.692, 5.077, -2.992], [-1.692, 1.692, -2.992], [-1.692, 5.077, -2.992], [-1.692, 8.461, -2.992], [-5.077, 6.769, -1.795], [-5.077, 10.154, -1.795], [1.692, 6.769, -1.795], [-1.692, 3.384, -1.795], [-1.692, 6.769, -1.795], [-1.692, 10.154, -1.795], [-3.384, 3.384, -0.598], [-3.384, 6.769, -0.598], [-3.384, 10.154, -0.598], [-6.769, 6.769, -0.598], [0.0, 3.384, -0.598], [0.0, 6.769, -0.598], [-3.384, 5.077, 0.598], [-3.384, 8.461, 0.598], [-3.384, 11.846, 0.598], [0.0, 1.692, 0.598], [0.0, 5.077, 0.598], [0.0, 8.461, 0.598], [-1.692, 1.692, 1.795], [-1.692, 5.077, 1.795], [-1.692, 8.461, 1.795], [-5.077, 5.077, 1.795], [-5.077, 8.461, 1.795], [1.692, 5.077, 1.795], [-1.692, 3.384, 2.992], [-1.692, 6.769, 2.992], [-1.692, 10.154, 2.992], [-5.077, 6.769, 2.992], [-5.077, 10.154, 2.992], [1.692, 6.769, 2.992], [-6.768, 6.781, 4.223], [-0.005, 3.374, 4.186], [0.002, 6.744, 4.185], [-3.384, 3.376, 4.167], [-3.388, 6.799, 4.171], [-3.381, 10.167, 4.175], [0.005, 1.733, 5.441], [0.0, 5.036, 5.39], [0.016, 8.442, 5.361], [-3.411, 5.089, 5.312], [-3.395, 8.505, 5.382], [-3.382, 11.827, 5.401], [-1.755, 5.041, 6.499], [-1.674, 8.498, 6.526], [1.698, 5.026, 6.589], [-5.05, 5.085, 6.574], [-5.061, 8.544, 6.633], [-1.699, 1.686, 6.651], [-1.726, 6.752, 7.588], [-5.076, 6.809, 7.744], [-2.14, 3.433, 7.78], [1.654, 6.692, 7.802], [-1.443, 10.143, 7.781], [-4.957, 10.202, 7.944], [-0.078, 6.574, 8.79], [-3.393, 6.887, 8.812], [2.617, 6.326, 9.654], [-1.796, 4.044, 9.745], [-3.169, 8.287, 9.876], [-3.062, 10.996, 9.792], [-0.678, 2.047, 9.979], [-3.684, 4.906, 10.172], [-4.888, 9.359, 10.307], [-1.755, 6.528, 10.233], [0.788, 7.23, 10.435], [0.525, 4.703, 10.448], [-5.118, 6.899, 10.448], [-0.572, 9.283, 10.644], [2.646, 6.362, 11.934], [-1.849, 4.142, 11.986], [-3.002, 8.662, 12.045], [-4.339, 10.738, 12.235], [1.35, 8.496, 12.331], [-3.219, 6.216, 12.378], [-1.732, 11.312, 12.415], [0.545, 2.238, 12.543], [-0.525, 6.799, 12.726], [-5.092, 6.978, 13.944], [-0.581, 9.318, 13.889], [0.581, 4.698, 13.934], [-1.351, 3.008, 14.247], [-3.576, 12.018, 14.209], [-2.483, 7.533, 14.286], [1.851, 7.32, 14.608], [-3.831, 9.6, 14.628], [-2.665, 5.095, 14.644], [0.526, 2.212, 15.862], [-1.732, 11.24, 15.885], [-0.578, 6.727, 15.876], [-0.797, 4.284, 16.242], [-6.442, 6.524, 16.242], [-1.92, 8.801, 16.224], [-2.712, 2.56, 16.53], [1.805, 4.822, 16.539], [-3.836, 7.071, 16.554], [-3.829, 9.554, 17.858], [-2.693, 5.031, 17.893], [1.81, 7.301, 17.877], [-0.092, 5.56, 18.189], [-5.746, 7.829, 18.162], [-1.226, 10.091, 18.175], [-0.321, 3.115, 18.525], [-2.561, 12.152, 18.56], [-1.414, 7.642, 18.518], [1.762, 4.761, 19.8], [-3.834, 7.01, 19.728], [0.641, 9.294, 19.818], [0.45, 6.841, 20.168], [-5.219, 9.109, 20.124], [-4.073, 4.576, 20.19], [-1.456, 5.091, 20.526], [-0.343, 0.586, 20.488], [-2.582, 9.627, 20.468]]}}], "notes_on_the_results": {"notes": ["the chemical potentials given are in the middle of the range that the two crystals allow; the search could add or remove atoms at those, as if from a reservoir, and the interface energy includes what that gained; had the two crystals been their only source, with pure elements left over, the same cells would give about 1.4 J/m², or less if those elements reacted in turn"]}, "run_times": ["structure search with the learned potential PET-MAD (173 atoms): 723 s on 16 vCPUs (AMD EPYC).", "r²SCAN relaxation in our DFT code (173 atoms): 807 s on 16 vCPUs (Intel Xeon).", "r²SCAN single point in our DFT code (173 atoms): 3,168 s on 16 vCPUs (Intel Xeon)."]}